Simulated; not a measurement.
{"material": "amorphous Co₆₀Hf₁₉Nb₁₆Si₅", "nominal_atomic_percent": {"Co": 60.0, "Hf": 19.0, "Nb": 16.0, "Si": 5.0}, "how_its_cells_were_made": "The learned potential PET-OMat-S 1.0 cooled 4 melts of about 100 atoms (starting temperature 2200 to 2500 K) at 25 to 28 K/ps, with its pressure corrected to DFT's, to 45% of their starting temperature, and then to 300 K in a few ps. VASP, in r²SCAN at one k-point, with collinear spin from a ferromagnetic start, then relaxed each glass's atoms and volume at 0 K. So fast a quench leaves more disorder than a real glass has, and the composition may really crystallise or unmix.", "cell": "Number 3 of 4. One cell's values scatter about the glass's.", "atoms_in_the_cell": {"Co": 60, "Hf": 19, "Nb": 16, "Si": 5}, "structure": {"method": "A learned potential's quench, relaxed in r²SCAN by VASP.", "cubic_cell_side_angstrom": 11.132, "positions_angstrom": {"Co": [[3.24, 7.37, 6.4], [7.01, 0.96, 9.11], [1.94, 8.43, 0.37], [1.27, 9.05, 9.33], [0.72, 0.31, 1.79], [10.82, 3.85, 10.24], [7.04, 0.02, 2.82], [10.45, 11.1, 6.68], [8.69, 11.01, 4.81], [4.53, 5.45, 2.43], [10.42, 9.21, 8.16], [6.16, 10.36, 5.07], [5.52, 1.74, 1.81], [9.66, 4.82, 8.27], [4.97, 3.14, 5.83], [9.08, 3.17, 0.75], [8.96, 5.44, 10.62], [7.68, 8.36, 5.9], [8.92, 8.31, 9.77], [6.94, 6.28, 6.21], [10.95, 11.08, 4.27], [8.6, 6.38, 4.54], [4.54, 0.47, 3.46], [4.42, 3.11, 3.42], [7.14, 7.14, 10.74], [0.6, 7.25, 7.15], [7.43, 9.18, 1.16], [3.01, 1.58, 1.43], [8.74, 4.86, 2.64], [5.15, 5.41, 10.24], [3.87, 9.35, 4.76], [4.94, 0.03, 8.16], [2.75, 0.59, 8.36], [0.96, 4.71, 8.4], [0.54, 0.18, 8.81], [6.92, 6.84, 2.57], [9.46, 10.15, 2.35], [3.15, 6.24, 0.36], [10.89, 3.81, 3.43], [5.01, 7.56, 9.49], [7.12, 5.39, 8.97], [8.64, 1.69, 6.75], [6.25, 1.5, 6.97], [1.81, 11.12, 10.85], [3.0, 7.66, 2.52], [9.33, 0.36, 9.11], [1.92, 10.3, 4.22], [3.22, 4.36, 9.38], [7.4, 2.81, 2.44], [6.92, 7.63, 8.26], [3.43, 4.77, 4.88], [6.32, 2.76, 10.97], [0.9, 6.69, 1.41], [10.7, 6.29, 3.45], [5.52, 10.55, 1.02], [8.68, 3.42, 4.61], [0.79, 2.85, 1.25], [5.43, 9.25, 3.0], [1.09, 3.61, 5.6], [1.45, 1.03, 6.19]], "Hf": [[6.83, 4.93, 0.94], [1.89, 1.9, 3.74], [5.1, 8.89, 7.09], [7.96, 10.32, 7.25], [10.27, 8.71, 5.37], [6.6, 9.66, 9.9], [5.01, 7.16, 4.42], [2.67, 6.91, 8.92], [4.87, 5.5, 7.22], [9.24, 7.29, 1.39], [10.5, 9.9, 11.05], [9.74, 1.62, 2.67], [8.36, 3.01, 9.47], [7.92, 0.72, 0.44], [5.07, 7.77, 0.96], [3.13, 10.2, 1.88], [10.92, 2.44, 7.88], [1.85, 9.59, 6.82], [11.02, 6.79, 10.01]], "Nb": [[10.54, 5.18, 5.85], [0.43, 8.92, 2.61], [1.97, 2.32, 10.04], [9.1, 6.98, 7.58], [2.85, 3.02, 7.14], [3.94, 3.68, 0.69], [6.8, 1.73, 4.62], [4.0, 0.6, 5.8], [4.64, 0.91, 10.58], [6.46, 4.69, 4.06], [5.18, 3.01, 8.77], [1.94, 4.89, 2.72], [3.6, 9.59, 9.87], [7.7, 4.01, 6.73], [1.74, 7.25, 4.53], [7.78, 8.86, 3.61]], "Si": [[10.56, 1.58, 10.79], [10.62, 4.86, 1.27], [10.49, 2.07, 5.23], [2.04, 5.49, 6.58], [1.57, 4.77, 11.01]]}}, "density": {"method": "The volume that VASP's r²SCAN gave after the learned potential's quench.", "known_error": "Against 31 measured amorphous metals it was 3% high on average, and its root-mean-square error in a change was 9%.", "g_per_cm3": 10.3}}